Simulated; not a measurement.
{"formula": "Fe4Co3", "space_group": "R-3m", "property": "Bader charges", "method": {"name": "r²SCAN, with Bader's analysis of the density", "program": "our DFT code", "known_error": "In our tests on over 100 crystals, our DFT code's and VASP's mean charges of an element differed by 0.01 e in the median, and by about 0.3 e at most, in perchlorates, where our DFT code's match a calculation with all the electrons."}, "notes": ["Sites are numbered by element in the order of the structure's list, and are given only where an element's atoms differ by 0.05 e or more.", "A Bader charge is not an oxidation state: in a salt it's usually smaller, and in an alloy it also counts how the atoms share the space.", "Our own script averages the atoms' charges, and gives any maximum of the density on a bond between two like atoms of a non-metal or metalloid to those atoms.", "Electrons between the atoms, as in an electride, count as an atom's unless the density has a maximum there.", "The remaining notes are on the crystal's structure and ground state.", "r²SCAN puts the magnetic metals Cr, Fe and Co too low in energy beside many of their compounds, so one that has been made can seem unstable, most of all where that element is among its competing phases.", "r²SCAN can give a metal moments that are too large, or that the real one lacks, and can choose the wrong order."], "caution": "The crystal's structure or ground state is in some doubt; see the notes after the results.", "values": {"mean_charges_e": {"Fe": 0.17, "Co": -0.23}, "charges_of_unlike_sites_e": {"Fe1": 0.12, "Fe2": 0.23}, "mean_basin_volumes_Å3": {"Fe": 11.1, "Co": 11.8}}, "structure": {"cell": {"a": 4.01, "c": 17.213}, "sites": [["Fe", "6c", 0, 0, 0.1411], ["Fe", "6c", 0, 0, 0.2861], ["Co", "3a", 0, 0, 0], ["Co", "6c", 0, 0, 0.4281]], "relaxed_in": "r²SCAN", "starting_structure": "a calculated one from the Alexandria database"}, "ground_state": {"method": "r²SCAN", "program": "our DFT code", "energy_above_hull_meV_per_atom": 26, "magnetic_order": "ferromagnetic"}, "notes_on_the_results": {"notes": ["The remaining notes are on the crystal's structure and ground state.", "Another structure of this formula, one from Alexandria in space group I4/mmm, lies 20 meV per atom below the crystal."]}, "run_times": {"this_property": ["Our DFT code, r²SCAN single point with Bader charges (7 atoms, 1,323 k-points, spin-polarised): 75 s on 4 vCPUs (AMD EPYC)."]}}